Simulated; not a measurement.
{"formula": "BaFe2(PO4)2", "space_group": "P1", "property": "surface energy and band edges", "of": {"face": "(1 0 0)", "terminations": ["half a plane of Ba, with O at 0.59 Å beneath it as cut", "half a plane of Ba, with FeO at 0.68 Å beneath it as cut"]}, "method": {"name": "r²SCAN+U (U = 2.5 eV on Fe) on a slab", "program": "dft"}, "notes": ["Those differ slightly, which adds to the error of any difference between the runs, and can by itself fail a check.", "The cut leaves half of one plane on each side, and a face that ends in a whole plane can have very different values.", "The cut breaks 15.5 Ba–O (2.86 to 3.22 Å) and 10.3 Fe–O (2.09 to 2.20 Å) bonds per nm², for the two new faces together.", "The slab's two sides differ, so its energy and stress are their means, and any pair of numbers is in the order of the terminations.", "With a U, the d or f electrons at a face may have several states, and no other was sought.", "The slab is bare and stoichiometric. A learned potential (PET-OMat) chose its cut.", "The remaining notes are on the crystal's structure and ground state.", "In our tests on oxides, the gap in r²SCAN with a U missed measured ones by 0.5 eV on average, and was about as often too wide as too narrow.", "r²SCAN+U can choose the wrong magnetic order, or give one to a crystal that really has none.", "With a U, an order of the d orbitals can distort a crystal far more than it really does."], "caution": "Some of these results are doubtful; see the notes after them.", "structure": {"cell": {"a": 4.882, "b": 4.887, "c": 8.27, "alpha": 73.25, "beta": 73.7, "gamma": 60.16}, "sites": [["Ba", "1a", 0, 0, 0], ["Fe", "1a", 0.1728, 0.1665, 0.4898], ["Fe", "1a", 0.8265, 0.8405, 0.5106], ["P", "1a", 0.4232, 0.4301, 0.7279], ["P", "1a", 0.5822, 0.5792, 0.2728], ["O", "1a", 0.1552, 0.4438, 0.6528], ["O", "1a", 0.2579, 0.853, 0.3394], ["O", "1a", 0.3497, 0.3614, 0.9215], ["O", "1a", 0.4347, 0.7567, 0.6679], ["O", "1a", 0.5769, 0.2495, 0.3419], ["O", "1a", 0.6369, 0.6411, 0.0791], ["O", "1a", 0.7536, 0.1609, 0.665], ["O", "1a", 0.8579, 0.5733, 0.3352]], "relaxed_in": "r²SCAN+U (U = 2.5 eV on Fe)", "starting_structure": "a calculated one from the Materials Project", "slab": {"atoms": 130, "thickness_A": 20.9, "surface_cell": {"a": 8.31, "b": 9.77, "gamma": 107.5}}}, "values": {"mean_surface_energy_J_per_m2": null, "ionisation_energy_eV": null, "electron_affinity_eV": null}, "ground_state": {"method": "r²SCAN+U", "program": "dft", "energy_above_hull_meV_per_atom": 0, "magnetic_order": "antiferromagnetic"}, "notes_on_the_results": {"notes": ["As cut, the slab has an electric field inside, from a polar cut or from charge that passes between its sides, and it wasn't relaxed. Another termination of this face needn't have one. Such a field tilts a slab's levels, and makes its energy depend on its thickness. So its figures are unreliable, and none is given as a value.", "The remaining notes are on the crystal's structure and ground state.", "The crystal's relaxation began in space group R-3 with 13 atoms in the primitive cell, and didn't keep that symmetry."], "on_the_method": {"known_error": "None applies, since it gives no value."}}, "run_times": {"this_property": ["The learned potential PET-OMat, first guess at the structure, which DFT may not use (26 atoms): 15 s on 4 vCPUs (AMD EPYC).", "The learned potential PET-OMat, screening and relaxations of candidate slabs, 6 runs: from 66 s (at most 96 atoms, 1 face) to 8.2 min (at most 200 atoms, 7 faces) on 16 vCPUs (AMD EPYC), summing to 22 min.", "r²SCAN+U single point, 16 runs (spin-polarised): from 24 s (26 atoms, 54 k-points) to 17 min (130 atoms, 9 k-points, cell with vacuum) on 16 vCPUs (AMD EPYC), summing to 56 min.", "r²SCAN+U single point (78 atoms, 84 k-points, spin-polarised, cell with vacuum): 19 min on 32 vCPUs (AMD EPYC).", "r²SCAN+U relaxation in a fixed cell, 5 runs (spin-polarised): from 88 s (26 atoms, 60 k-points, 6 steps) to 3.8 min (78 atoms, 8 k-points, cell with vacuum, 6 steps) on 16 vCPUs (AMD EPYC), summing to 14 min.", "r²SCAN+U single point with band energies, 4 runs (spin-polarised): from 14 s (26 atoms, 30 k-points, bands at 1 k-point) to 5.4 min (78 atoms, 15 k-points, bands at 29 k-points, cell with vacuum) on 16 vCPUs (AMD EPYC), summing to 11 min.", "HSE06 single point (26 atoms, 16 k-points, spin-polarised): 78 s on 16 vCPUs (AMD EPYC).", "HSE06 single point, 2 runs (52 atoms, 6 k-points, spin-polarised, cell with vacuum): 77 to 82 min each on 16 vCPUs (AMD EPYC).", "r²SCAN+U single point, with its SCF unconverged (78 atoms, 15 k-points, spin-polarised, cell with vacuum): 27 min on 16 vCPUs (AMD EPYC).", "r²SCAN+U single point, with its SCF unconverged (130 atoms, 9 k-points, spin-polarised, cell with vacuum): 34 min on 32 vCPUs (AMD EPYC).", "r²SCAN+U single point, 2 runs (spin-polarised, cell with vacuum): 16 min (78 atoms, 15 k-points) and 67 min (130 atoms, 9 k-points) on 32 vCPUs.", "Together these used 150 vCPU-hours.", "These runs were for 6 cuts of its faces together."]}}